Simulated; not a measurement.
{"formula": "Ba2TiNbS6", "space_group": "R-3m", "property": "relaxed structure and formation energy", "method": {"name": "r²SCAN", "program": "dft", "known_error": "On compounds other than oxides and halides in our tests, it missed measured formation enthalpies by 0.06 eV per atom and volumes by 1.6% on average. Its competing phases and elements may have used any of our builds. Put on one zero, their energies agreed within 0.13 meV per atom in nine of ten, but about one magnetic run in fifty ended in another state."}, "notes": ["A learned potential took the relaxation's first steps, and DFT finished it. No distortion of lower symmetry was looked for, except any that an order of spins or orbitals brings, so the crystal may be unstable against one.", "The hull is built from a list of measured and predicted phases of these elements, in the same method. Most of those were relaxed by a learned potential and then loosely by DFT, which in a few left the potential's cell as it was.", "In our tests the cohesive energies of 22 transition metals missed by 0.4 eV per atom on average, and a compound carries its elements' errors in proportion.", "A label such as Ba1 counts that element's sites, in the structure's order."], "caution": "Some of these results are doubtful; see the notes after them.", "values": {"formation_energy_eV_per_atom": -1.833, "energy_above_hull_meV_per_atom": 27, "cohesive_energy_eV_per_atom": 5.13, "band_gap_eV": 0.23, "gap_is_direct": false, "least_direct_gap_eV": 0.47, "density_g_per_cm3": 4.34, "volume_Å3_per_atom": 23.28, "magnetic_order": "none", "dimensions_of_bonding": 3, "is_polar": false, "nearest_neighbours_Å": {"Ti–S": 2.39, "Nb–S": 2.44, "Ba–S": 3.39}, "neighbours": {"Ba1": "12 S (3 at 3.42, 6 at 3.44 and 3 at 3.56 Å) [BaS₁₂ anticuboctahedron]", "Ba2": "12 S (3 at 3.39, 6 at 3.44 and 3 at 3.49 Å) [BaS₁₂ cuboctahedron]", "Ti": "6 S (3 at 2.39 and 3 at 2.49 Å) and 1 Nb at 2.77 Å [TiS₆ octahedron]", "Nb1": "6 S at 2.44 Å [NbS₆ octahedron]", "Nb2": "6 S at 2.48 Å and 2 Ti at 2.77 Å [NbS₆ octahedron]", "S1 and S2": "1 Ti at 2.39 to 2.49 Å, 1 Nb at 2.44 to 2.48 Å (Ti–S–Nb 70 to 178°) and 4 Ba at 3.39 to 3.56 Å"}, "lowest_mixture_of_other_formulas": [{"formula": "BaTiS3", "space_group": "Cc", "share_of_atoms": 0.312, "formation_energy_eV_per_atom": -1.951, "structure_is_from": "Alexandria"}, {"formula": "Ba2TiS4", "space_group": "Pnma", "share_of_atoms": 0.263, "formation_energy_eV_per_atom": -2.123, "structure_is_from": "the Materials Project"}, {"formula": "BaNb3S6", "space_group": "P6_3/mcm", "share_of_atoms": 0.25, "formation_energy_eV_per_atom": -1.613, "structure_is_by_analogy": true}, {"formula": "Ba3Nb2S9", "space_group": "P2_1/c", "share_of_atoms": 0.175, "formation_energy_eV_per_atom": -1.66, "structure_is_by_analogy": true}], "energy_above_that_mixture_meV_per_atom": 27}, "structure": {"cell": {"a": 6.875, "c": 34.123}, "sites": [["Ba", "6c", 0, 0, 0.1226], ["Ba", "6c", 0, 0, 0.2938], ["Ti", "6c", 0, 0, 0.4187], ["Nb", "3a", 0, 0, 0], ["Nb", "3b", 0, 0, 0.5], ["S", "18h", 0.1656, 0.8344, 0.2095], ["S", "18h", 0.1661, 0.8339, 0.6256]], "relaxed_in": "r²SCAN", "before_relaxation": {"source": "a calculated one from the Alexandria database", "space_group": "R-3m", "cell": {"a": 6.898, "c": 34.318}, "sites": [["Ba", "6c", 0, 0, 0.1226], ["Ba", "6c", 0, 0, 0.2938], ["Ti", "6c", 0, 0, 0.4176], ["Nb", "3a", 0, 0, 0], ["Nb", "3b", 0, 0, 0.5], ["S", "18h", 0.1656, 0.8344, 0.2096], ["S", "18h", 0.1657, 0.8343, 0.6254]]}}, "notes_on_the_results": {"notes": ["With a gap as narrow as this crystal's, r²SCAN can put the wrong valley lowest, as it does in Ge.", "Through its 12 S, Ba1 shares faces with 7 Ba, 3 Ti and 4 Nb, and corners with 9 Ba and 3 Ti. Through its 12 S, Ba2 shares faces with 7 Ba, 4 Ti and 3 Nb, and corners with 9 Ba and 3 Nb. Through its 6 S, Ti shares faces with 7 Ba and 1 Nb, and corners with 3 Ba and 3 Nb. Through its 6 S, Nb1 shares faces with 8 Ba, and corners with 6 Ti. Through its 6 S, Nb2 shares faces with 6 Ba and 2 Ti, and corners with 6 Ba.", "The formation energy is relative to bcc Ba, ω-Ti (lower in r²SCAN than its usual form), bcc Nb and orthorhombic S₈.", "Another structure of this formula, one from our own calculations in space group P-3m1, lies 27 meV per atom below the crystal. That structure has a formation energy of −1.860 eV per atom and 23.5 Å³ per atom, and is listed with 10 atoms in its primitive cell. On its own mesh of k-points, that structure's gap is zero in r²SCAN.", "No lower state came from starting with parallel or opposed spins.", "The band gap is indirect, from a point near k = (0.34, 0.31, 0.5) to the zone-boundary point k = (0, 0, 1.5). The least direct gap lies at a point near k = (0.25, 0, 1.25). Here k is in the reciprocal axes of the conventional cell.", "In r²SCAN, a gap as narrow as this crystal's is often half the real one, or less."]}, "run_times": {"relaxation_and_ground_state": ["The learned potential PET-MAD, first guess at the structure, which DFT may not use (20 atoms): 9 s on 4 vCPUs (AMD EPYC).", "r²SCAN single point, 7 runs (20 atoms): from 11 s (32 k-points, light settings) to 55 s (32 k-points, spin-polarised, light settings) on 4 vCPUs, summing to 2.8 min.", "r²SCAN single point, 6 runs (40 atoms, 16 k-points, spin-polarised, light settings): 12 to 29 s each on 16 vCPUs (AMD EPYC), summing to 2.0 min.", "r²SCAN relaxation (20 atoms, 49 k-points, 5 steps): 9 s on 16 vCPUs (AMD EPYC).", "r²SCAN single point with band energies, 2 runs (20 atoms, 49 k-points): 12 s (bands at 37 k-points) and 12 s (bands at 27 k-points) on 16 vCPUs (AMD EPYC).", "Together these used 53 vCPU-minutes."]}}